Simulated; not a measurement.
{"formula": "Mg2ScNbO6", "space_group": "R3", "property": "surface energy and band edges", "of": {"face": "(0 1 -1 5)", "terminations": ["O, with Mg at 0.41 Å and NbO at 0.50 Å beneath it as cut", "O, with ScO at 0.34 Å beneath it as cut"]}, "method": {"name": "r²SCAN on a slab", "program": "dft"}, "notes": ["The cut breaks 10.9 Mg–O (2.08 to 2.20 Å), 6.5 Sc–O (2.02 to 2.23 Å) and 4.3 Nb–O (2.09 Å) bonds per nm², for the two new faces together.", "The slab's two sides differ, so its energy and stress are their means, and any pair of numbers is in the order of the terminations.", "The slab is bare and stoichiometric. A learned potential (PET-OMat) chose its cut.", "The remaining notes are on the crystal's structure and ground state.", "In a wide-gap oxide of Ti, V, Nb, Ta, Mo or W, the gap in r²SCAN is typically 0 to 15% below the measured edge of absorption, by our tests."], "caution": "Some of these results are doubtful; see the notes after them.", "values": {"mean_surface_energy_J_per_m2": null, "ionisation_energy_eV": null, "electron_affinity_eV": null}, "structure": {"cell": {"a": 5.201, "c": 14.048}, "sites": [["Mg", "3a", 0, 0, 0], ["Mg", "3a", 0, 0, 0.4969], ["Sc", "3a", 0, 0, 0.7118], ["Nb", "3a", 0, 0, 0.2074], ["O", "9b", 0.0324, 0.3447, 0.2696], ["O", "9b", 0.0401, 0.6702, 0.7735]], "relaxed_in": "r²SCAN", "starting_structure": "a calculated one from the Alexandria database", "slab": {"atoms": 80, "thickness_A": 19.1, "surface_cell": {"a": 5.2, "b": 9.22, "gamma": 73.6}}}, "ground_state": {"method": "r²SCAN", "program": "dft", "energy_above_hull_meV_per_atom": 21, "magnetic_order": "none"}, "notes_on_the_results": {"notes": ["Those differ slightly, which adds to the error of any difference between the runs, and can by itself fail a check.", "As cut, the slab has an electric field inside, from a polar cut or from charge that passes between its sides, and it wasn't relaxed. Another termination of this face needn't have one. Such a field tilts a slab's levels, and makes its energy depend on its thickness. So its figures are unreliable, and none is given as a value."], "on_the_method": {"known_error": "None applies, since it gives no value."}}, "run_times": {"this_property": ["The learned potential PET-OMat, first guess at the structure, which DFT may not use (10 atoms): 13 s on 4 vCPUs (AMD EPYC).", "The learned potential PET-OMat, screening and relaxations of candidate slabs, 6 runs (at most 128 atoms): from 1.9 min (1 face) to 8.2 min (14 faces) on 16 vCPUs (AMD EPYC), summing to 21 min.", "r²SCAN single point, 17 runs: from 19 s (40 atoms, 12 k-points, cell with vacuum) to 6.3 min (100 atoms, 64 k-points, cell with vacuum) on 16 vCPUs (AMD EPYC), summing to 23 min.", "r²SCAN single point, 8 runs: from 11 s (10 atoms, 96 k-points) to 33 s (40 atoms, 6 k-points, cell with vacuum) on 4 vCPUs (AMD EPYC), summing to 2.1 min.", "r²SCAN single point, 2 runs (50 atoms, cell with vacuum): 39 s (16 k-points) and 2.1 min (121 k-points) on 16 vCPUs (AMD EPYC).", "r²SCAN relaxation in a fixed cell, 2 runs (9 k-points, cell with vacuum): 30 s (40 atoms, 7 steps) and 46 s (60 atoms, 8 steps) on 16 vCPUs (AMD EPYC).", "r²SCAN single point with band energies (60 atoms, 12 k-points, bands at 29 k-points, cell with vacuum): 66 s on 16 vCPUs (AMD EPYC).", "r²SCAN single point with band energies (10 atoms, 4×4×4 k-mesh, bands at 1 k-point): 7 s on 4 vCPUs (AMD EPYC).", "HSE06 single point with band energies (10 atoms, 4×4×4 k-mesh, bands at 5 k-points): 16 s on 16 vCPUs (AMD EPYC).", "HSE06 single point (40 atoms, 6 k-points, cell with vacuum): 47 s on 16 vCPUs (AMD EPYC).", "Together these used 14 vCPU-hours.", "These runs were for 7 cuts of its faces together."]}}